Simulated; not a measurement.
{"formula": "CaPtP", "space_group": "I4_1md", "property": "optical response and colour of a metal", "method": {"name": "r²SCAN", "program": "dft", "known_error": "In our tests on 21 metals, its reflectance near 633 nm missed the measured one by 4 percentage points in the median, but by 19 to 28 in copper, TiN and AuAl₂, and in an earlier test by 38 in VN."}, "notes": ["The spectrum is that of independent particles, without local fields or spin–orbit coupling. The free electrons' damping isn't calculated, but taken as 0.1 eV. The transitions between bands are smeared by 0.1 eV, and their lifetimes, which would smooth peaks and dips, are left out.", "A reflectance is a flat surface's at normal incidence, and the colour is that of its mirror reflection in daylight. They and ε are means over polarisations. The film is free-standing and has that mean ε, and the sunlight is AM1.5G. The sphere is far smaller than the wavelength, and a value for a range is a mean over photon energy. The dip is the lowest clear local minimum from 390 to 750 nm, and its place is only rough.", "The lowest plasmon is taken as the first energy at which ε₁ rises through zero with an ε₂ under 2, or under 5 if that zero is sharp. The strongest peak of energy loss can lie far higher. Over 8 eV ε₁ often grazes zero, so the plasmon can be many eV wide, and another zero could have counted. Its energy hasn't been tested against measurement."], "caution": "The crystal's structure or ground state is in some doubt; see the notes after the results.", "values": {"unscreened_plasma_energy_of_free_electrons_eV": 4.12, "least_unscreened_plasma_energy_over_polarisations_eV": 3.79, "polarisation_of_plasmon_and_onset": "across c", "lowest_plasmon_eV": 14.76, "interband_onset_eV": null, "reflectance_percent": {"450 nm": 37, "550 nm": 45, "633 nm": 39, "650 nm": 38}, "permittivity_at_633_nm": {"ε1": 4.7, "ε2": 16}, "dip_in_reflectance": {"wavelength_nm": 670, "reflectance_percent": 38}, "interband_ε2": {"0.5 eV": 48, "0.75 eV": 12, "1 eV": 6.9, "1.25 eV": 18, "1.5 eV": 12, "2 eV": 16, "3 eV": 7.2, "5 eV": 4.5}, "colour_CIELAB": {"L*": 72, "a*": -7, "b*": 5, "C*": 8}, "sunlight_absorbed_by_an_opaque_piece_percent": 50, "daylight_through_a_10_nm_film_percent": 31, "width_of_hyperbolic_range_eV": 0.0, "absorption_of_a_small_sphere_in_water_um2_per_um3": {"400 to 700 nm": 20, "700 to 1350 nm": 12}, "mean_interband_ε2_from_800_to_2500_nm": 16}, "structure": {"cell": {"a": 4.063, "c": 14.188}, "sites": [["Ca", "4a", 0, 0, 0], ["Pt", "4a", 0, 0, 0.4154], ["P", "4a", 0, 0, 0.581]], "relaxed_in": "r²SCAN", "starting_structure": "a calculated one from the Alexandria database"}, "ground_state": {"method": "r²SCAN", "program": "dft", "energy_above_hull_meV_per_atom": 16, "magnetic_order": "none"}, "notes_on_the_results": {"notes": ["The free electrons' plasma energy is 4.12 eV (4.3 across c and 3.8 along c). The plasmon is given for light polarised across c, where the crystal conducts best. That polarisation's ε₁ first rises through zero at 1.10 eV, but with an ε₂ of 12 that is too damped to count as a plasmon. The lowest zero that is sharp, or has little loss, is the plasmon at 14.76 eV. By axis, the lowest plasmons are: none under 8 eV (a zero at 1.10 eV is too damped) across c and 7.45 eV (a zero at 1.02 eV is too damped) along c.", "Up to 8 eV, the mean ε₂ of the transitions between bands has local peaks of 18 at 1.3 eV, 16 at 2.1 eV, 7.8 at 3.8 eV and 6.1 at 5.8 eV. For light polarised across c, the ε₂ of the transitions between bands is already over 1 at 0.3 eV, the lowest energy that is looked at, so no onset is given. A clear window, in which it stays under 1 just above the plasmon, is looked for only where the plasmon lies under 5 eV.", "At 633 nm, by axis, ε is 2.3 + 6.2i across c and 9.7 + 37i along c. Depending on the polarisation, it reflects 29% across c and 60% along c, a contrast of 31 points.", "Between 0.5 and 5 eV, a small sphere of it in water absorbs with its most prominent peak at 4.52 eV, where its cross-section for each volume is 55 μm² per μm³ and ε is 0.37 + 5.3i for the polarisation that absorbs most. The sphere's plasmon needs ε₁ near −3.5 and a small ε₂.", "From 2.06 eV to 3.55 eV, ε₁ is negative for one polarisation and positive for another, and that is the widest of several such stretches. But to count as hyperbolic it has to be larger in size than ε₂ in both, and no such range is 0.05 eV wide. Within that stretch it comes nearest at 2.76 eV, where ε is 4.7 + 5.4i across c and −6.7 + 7.5i along c.", "The remaining notes are on the crystal's structure and ground state.", "The crystal lies 16 meV per atom above another structure of this formula, one from the Materials Project in space group Pmc2_1."]}, "run_times": {"this_property": ["r²SCAN single point with independent-particle optics (6 atoms, 512 k-points, 89 bands, k·p interpolation between the k-points): 2.1 min on 4 vCPUs (Intel Xeon)."]}}